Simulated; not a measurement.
{"formula": "Ag3UI2Cl6", "space_group": "C2/m", "property": "effective masses", "method": {"name": "r²SCAN+U without spin–orbit coupling or phonons, as the bare bands' conductivity masses, averaged over each edge's carriers at 300 K", "program": "The DFT code and BoltzTraP2 26.3.1", "known_error": "We have no test on magnets or on bands as narrow as its electrons', whose masses depend strongly on the functional and the U, and whose real carriers often hop as small polarons."}, "notes": ["A carrier's mass is the harmonic mean over directions.", "The distance to the next band is the least at one k-point, among the states within 0.1 eV of the edge.", "A density-of-states mass is that of one band with both spins which would hold as many carriers.", "The moments are held in their order, which a real crystal may have lost at 300 K. Another order, even of nearly the same energy, can halve or double a heavy mass.", "Values are capped at 50 mₑ. A heavier mass is only rough, and the interpolation's noise can make it far too light.", "These masses can depend strongly on the U, and with the same U two codes differed by a quarter in one of our tests. Real carriers in such a crystal may hop as small polarons, which are left out.", "In reality an actinide's 5f bands are much changed by spin–orbit coupling and by correlation, which are left out, so the figures for any edge that is made of them are only a rough guide.", "Coordinates of k are in the reciprocal axes of the conventional cell.", "The remaining notes are on the crystal's structure and ground state.", "The ground state's moments on uranium are the spins alone, without the orbital moments that spin–orbit coupling brings. The real moments on uranium, and their order, may be quite different, or they may vanish.", "In our tests on UO₂, CeO₂ and CeF₃, the gap in r²SCAN+U was about 1 to 3 eV too narrow (against the measured gaps in Chen and Kaltsoyannis, J. Phys. Chem. C 126, 11426, 2022; Lukens et al., Chemical Science, 2023; and Itoh et al., Journal of Luminescence, 2009).", "With spin–orbit coupling a gap in r²SCAN+U is usually too narrow, so it needn't be nearer the real one than the gap without.", "r²SCAN+U can choose the wrong magnetic order, or give one to a crystal that really has none."], "caution": "Some of these results are doubtful; see the notes after them.", "values": {"electron_mass_mₑ": 17, "electron_masses_by_direction_mₑ": {"along b": 7.3, "at 25° from the normal to the ab plane": 36, "at 3° from [10−1]": "over 50"}, "electron_density_of_states_mass_mₑ": 12, "effective_density_of_conduction_states_at_300_K_per_cm3": 1.1e+21, "conduction_bottom_at": "zone-boundary point k = (0.5, 0.5, 0)", "distance_to_the_next_conduction_band_of_its_spin_eV": 0.0, "distance_to_the_conduction_bottom_of_the_other_spin_eV": 0.5, "hole_mass_mₑ": 1.6, "hole_masses_by_direction_mₑ": {"along b": 1.0, "at 10° from [101]": 1.6, "at 26° from c": 4.5}, "hole_density_of_states_mass_mₑ": 1.5, "effective_density_of_valence_states_at_300_K_per_cm3": 4.7e+19, "valence_top_at": "zone-boundary point k = (1, 0, −0.5)", "distance_to_the_next_valence_band_of_its_spin_eV": 0.1, "distance_to_the_valence_top_of_the_other_spin_eV": 0.01}, "structure": {"cell": {"a": 14.905, "b": 8.053, "c": 6.14, "beta": 97}, "sites": [["Ag", "2a", 0, 0, 0], ["Ag", "4f", 0.25, 0.25, 0.5], ["U", "2d", 0, 0.5, 0.5], ["I", "4i", 0.1754, 0, 0.2259], ["Cl", "4i", 0.3701, 0, 0.7344], ["Cl", "8j", 0.0773, 0.273, 0.742]], "relaxed_in": "r²SCAN+U (U = 1 eV on uranium)", "starting_structure": "a calculated one from the Alexandria database"}, "ground_state": {"method": "r²SCAN+U", "program": "dft", "energy_above_hull_meV_per_atom": 33, "magnetic_order": "ferromagnetic", "kind_of_order_is_decided_in_this_method": false}, "notes_on_the_results": {"notes": ["Electrons, whose edge lies at the zone-boundary point k = (0.5, 0.5, 0): 7.34 mₑ along b, 36.2 at 25° from the normal to the ab plane and 82 at 3° from [10−1], with a harmonic mean of 17.0. Their density-of-states mass, that of one band with both spins which would hold as many carriers as all their valleys do, is 12.1 mₑ. At the edge's own wavevector, the next band of its spin lies 0.12 eV higher. Among the states within 0.1 eV of the edge, that vertical distance falls to zero. The other spin's edge lies about 0.50 eV higher.", "The gap of these bands, 0.93 eV, is well under HSE06's, 1.87, so their edges may be other states than the real ones, or have other shapes.", "The remaining notes are on the crystal's structure and ground state.", "The magnetic order is undecided, since the lowest states are too close to rank with confidence."]}, "run_times": {"this_property": ["r²SCAN+U single point with band energies, 6 runs (12 atoms, 120 k-points, spin-polarised): from 33 s (bands at 1 k-point) to 2.4 min (bands at 205 k-points) on 16 vCPUs (Intel Xeon), summing to 9.8 min.", "BoltzTraP2, band interpolation and Boltzmann transport (12 atoms, 12 bands, 501 irreducible k-points): 9 s on 4 vCPUs (AMD EPYC).", "Together these used 2.6 vCPU-hours."]}}